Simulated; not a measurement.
{"formula": "SrMo2O4(AsO4)2", "space_group": "P2_1/c", "property": "Seebeck coefficient against doping and temperature", "of": {"carriers": "electrons"}, "method": {"name": "Boltzmann equation at a constant relaxation time, on HSE06's bands with spin–orbit coupling, as our own script fitted them to its levels and r²SCAN's", "program": "The DFT code and BoltzTraP2 26.3.1", "known_error": "In our only tests with gaps over 1 eV in r²SCAN, on three oxides and TiCoSb, whose gaps reach 2.2 eV, it fell short of all 14 measured coefficients, typically by a third."}, "notes": ["BoltzTraP2 interpolated the bands from 129 k-points that symmetry leaves distinct, and misses further points near the edges by about 2 meV.", "Each mass is that of one parabolic band with as many electrons and the same conductivity or Seebeck coefficient.", "The values without an axis are for grains of all orientations side by side. In so low a symmetry the axes are the conductivity's principal ones, which are found anew at each doping and temperature.", "While one sign of carrier conducts, the coefficient depends on how the relaxation time changes with energy, and not on its length. The second set of values has scattering in proportion to the density of states, which in doped crystals missed measurements by more, nearly always falling short, and sometimes had the wrong sign.", "Doping only moves the Fermi level in the static crystal's bands, which is crude at 10²¹ per cm³. Phonon drag and polarons are left out, and whether the crystal can be so doped or so heated isn't calculated.", "The remaining notes are on the crystal's structure and ground state.", "In a wide-gap oxide of Ti, V, Nb, Ta, Mo or W, the gap in r²SCAN is typically 0 to 15% below the measured edge of absorption, by our tests."], "caution": "Some of these results are doubtful; see the notes after them.", "structure": {"cell": {"a": 6.581, "b": 6.876, "c": 10.543, "beta": 91.63}, "sites": [["Sr", "2a", 0, 0, 0], ["Mo", "4e", 0.2517, 0.0454, 0.6647], ["As", "4e", 0.2428, 0.041, 0.3454], ["O", "4e", 0.0477, 0.6198, 0.8405], ["O", "4e", 0.2125, 0.6787, 0.0963], ["O", "4e", 0.2243, 0.185, 0.4728], ["O", "4e", 0.2432, 0.1474, 0.2016], ["O", "4e", 0.2575, 0.5102, 0.3222], ["O", "4e", 0.4615, 0.5899, 0.8603]], "relaxed_in": "r²SCAN", "starting_structure": "a calculated one from the Materials Project"}, "values": {"net_doping_per_cm3": [1e+18, 1e+19, 1e+20, 1e+21], "seebeck_coefficient_microvolt_per_K": {"300 K": [-676, -478, -282, -104], "600 K": [-758, -559, -362, -174], "900 K": [-799, -601, -403, -208]}, "seebeck_coefficient_with_scattering_by_density_of_states_microvolt_per_K": {"300 K": [-634, -436, -244, -78], "600 K": [-721, -523, -326, -143], "900 K": [-770, -572, -374, -184]}, "seebeck_coefficient_by_axis_microvolt_per_K": {"best conducting": {"300 K": [-686, -488, -292, -117], "600 K": [-773, -575, -377, -188], "900 K": [-813, -614, -416, -220]}, "second": {"300 K": [-655, -457, -258, -47], "600 K": [-699, -500, -301, -97], "900 K": [-731, -532, -334, -135]}, "third": {"300 K": [-655, -457, -263, -97], "600 K": [-735, -536, -339, -148], "900 K": [-769, -571, -373, -176]}}, "conductivity_over_relaxation_time_1e18_per_ohm_m_s": {"300 K": [0.0098, 0.098, 0.97, 8.7], "600 K": [0.0086, 0.086, 0.86, 8.1], "900 K": [0.0079, 0.079, 0.78, 7.5]}, "conductivity_over_relaxation_time_by_axis_1e18_per_ohm_m_s": {"best conducting": {"300 K": [0.02, 0.2, 2.0, 19], "600 K": [0.019, 0.19, 1.9, 19], "900 K": [0.019, 0.19, 1.9, 19]}, "second": {"300 K": [0.0063, 0.063, 0.61, 4.1], "600 K": [0.004, 0.04, 0.39, 2.8], "900 K": [0.0027, 0.027, 0.26, 2.0]}, "third": {"300 K": [0.0036, 0.036, 0.34, 2.8], "600 K": [0.0027, 0.027, 0.26, 2.3], "900 K": [0.0022, 0.021, 0.21, 1.9]}}, "fermi_level_above_the_conduction_band_bottom_eV": {"300 K": [-0.14, -0.08, -0.02, 0.07], "600 K": [-0.34, -0.22, -0.1, 0.05], "900 K": [-0.55, -0.37, -0.19, 0.01]}, "conductivity_mass_in_electron_masses": {"300 K": [2.9, 2.9, 2.9, 3.3], "600 K": [3.3, 3.3, 3.3, 3.5], "900 K": [3.6, 3.6, 3.6, 3.7]}, "seebeck_mass_in_electron_masses": {"300 K": [4.1, 4.1, 4.1, 3.8], "600 K": [3.9, 3.9, 3.9, 3.8], "900 K": [3.6, 3.6, 3.6, 3.4]}, "highest_power_factor_over_relaxation_time_1e10_W_per_m_K2_s": {"300 K": 11, "600 K": 24, "900 K": 33}, "doping_at_that_power_factor_per_cm3": {"300 K": 4e+20, "600 K": 1e+21, "900 K": 1e+21}, "seebeck_coefficient_at_that_power_factor_microvolt_per_K": {"300 K": -163, "600 K": -174, "900 K": -208}, "gap_of_these_bands_eV": 4.33}, "ground_state": {"method": "r²SCAN", "program": "dft", "energy_above_hull_meV_per_atom": 23, "magnetic_order": "none"}, "notes_on_the_results": {"notes": ["The bands are r²SCAN's, corrected by a fit to HSE06's own levels at 35 k-points. Near the edges the fit misses a point that is left out of it by about 7 meV, on average.", "The bands have a gap of 4.33 eV, against a gap of 3.13 eV in r²SCAN with spin–orbit coupling.", "Within 0.3 eV of their bottom, the conduction bands have minima at a point near k = (0.5, 0.32, 0) (2 valleys), at the zone-boundary point k = (0.5, 0.5, 0) (one valley, 0.04 eV higher) and at the zone-boundary point k = (0.5, 0.5, −0.5) (one valley, shared by 2 bands, 0.16 eV higher). Here k is in the reciprocal axes of the conventional cell. Near the valence band's top the fit misses one of HSE06's own levels by 31 meV. Valleys with a barrier of under 15 meV between them count as one.", "The highest power factor is sought among the dopings of 10¹⁷ to 10²¹ per cm³ that give the coefficient the carriers' own sign, and leave the Fermi level within 0.5 eV of the gap. At 600 and 900 K it is still rising at one of those limits."]}, "run_times": {"this_property": ["r²SCAN+SOC single point with band energies, 6 runs (34 atoms, 24 k-points): from 22 s (bands at 5 k-points) to 72 s (bands at 49 k-points) on 16 vCPUs (AMD EPYC), summing to 5.2 min.", "Gaussian-process model of a hybrid's correction to the bands, 3 runs: 1 to 2 s each on 4 vCPUs (AMD EPYC), summing to 5 s.", "HSE06+SOC single point with band energies, 5 runs (34 atoms, 8 k-points, bands at 6 k-points, light settings): 94 s to 2.7 min each on 32 vCPUs, summing to 9.5 min.", "BoltzTraP2, band interpolation and Boltzmann transport (34 atoms, 31 bands, 129 irreducible k-points): 5 s on 4 vCPUs (AMD EPYC).", "BoltzTraP2, band interpolation and search for valleys (34 atoms, 31 bands, 129 irreducible k-points): 2 s on 4 vCPUs (AMD EPYC).", "Together these used 6.5 vCPU-hours."]}}